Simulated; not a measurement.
{"formula": "HfMo2", "space_group": "I4/mmm", "property": "electric field gradients and quadrupole couplings", "method": {"name": "r²SCAN", "program": "dft", "known_error": "In our tests on 74 crystals, 83 quadrupole couplings of various elements lay typically 10% from the measured ones, and within 25% four times in five, though small ones can be far off."}, "notes": ["The gradients are for atoms at rest. Vzz is the tensor's principal value of largest size. A coupling is the size of eQVzz/h, for the isotope's tabulated quadrupole moment Q (Stone, IAEA, INDC(NDS)-0833, 2021).", "Spin–orbit coupling is left out, which can move the gradients at and beside Hf. In our tests it moved some heavy elements' by next to nothing, and Bi's in Bi₂Se₃ by over half."], "caution": "Some of these results are doubtful; see the notes after them.", "values": {"sites": {"Hf": {"Vzz_1e21_V_per_m2": -4.69, "asymmetry": 0.0, "Vzz_axis": "along c (towards a neighbouring Mo)", "isotope": "177Hf", "quadrupole_coupling_size_MHz": 382, "highest_NQR_line_MHz": 81.9}, "Mo": {"Vzz_1e21_V_per_m2": 2.5, "asymmetry": 0.0, "isotope": "95Mo", "quadrupole_coupling_size_MHz": 1.33, "highest_NQR_line_MHz": 0.398}}}, "structure": {"cell": {"a": 3.212, "c": 10.044}, "sites": [["Hf", "2a", 0, 0, 0], ["Mo", "4e", 0, 0, 0.3207]], "relaxed_in": "r²SCAN", "starting_structure": "a calculated one from the Alexandria database"}, "ground_state": {"method": "r²SCAN", "program": "dft", "energy_above_hull_meV_per_atom": 48, "magnetic_order": "none"}, "notes_on_the_results": {"notes": ["At Mo, a coarser mesh of k-points may change the gradient by up to a quarter, or by 0.04 × 10²¹ V/m² where it is small.", "The remaining notes are on the crystal's structure and ground state.", "The crystal lies 48 meV per atom above another structure of this formula, a measured one (COD 1522747) in space group Fd-3m."]}, "run_times": {"this_property": ["r²SCAN single point with electric field gradients (3 atoms, 19,773 k-points): 27 s on 16 vCPUs (Intel Xeon).", "r²SCAN single point with electric field gradients (3 atoms, 7,776 k-points): 30 s on 4 vCPUs (Intel Xeon).", "Together these used 9.2 vCPU-minutes."]}}